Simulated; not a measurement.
{"formula": "Co2Pd", "space_group": "I4/mmm", "property": "orbital make-up of the electronic states", "method": {"name": "r²SCAN, with Löwdin's projections of the states", "program": "our DFT code", "known_error": "In our tests on 61 crystals, our DFT code and VASP agreed within 0.05 eV on a centre and 1 point on a share nine times in ten, but another choice of orbitals often changes a share by 10 to 60% of itself, and typically moves a centre by 0.1 eV, or by 0.3 for an early metal's d and 0.7 for a metal's p."}, "notes": ["Our DFT code projects the states on free atoms' orbitals, made orthogonal by Löwdin's method, and our own script averages over energy, so counts and shares are approximate.", "A shell's centre is the mean energy of the middle 80% of its filled states, over all its element's atoms, and its marks are the means around their 10% and 90% points. Its count includes its share of the bonds, so a formally empty shell has one too.", "Energies are from the Fermi level, and states are counted down to −12 eV. A shell may have gaps between its marks, so its centre is a mean and needn't be a level. Weight in a distant band can pull a mark far out, and the centre too.", "Densities of states are of both spins, and are converged to about 5%, except beside narrow peaks and in dips. Those at the Fermi level are averaged over about 0.1 eV, so beside a steep edge they take in its tail.", "The rest of the states lies in shells that aren't named, such as most elements' outer s, or in no orbital, as between the atoms. Most metals' empty p shells aren't projected on, so their neighbours' counts and shares take in part of that weight.", "The remaining notes are on the crystal's structure and ground state.", "r²SCAN puts the magnetic metals Cr, Fe and Co too low in energy beside many of their compounds, so one that has been made can seem unstable, most of all where that element is among its competing phases.", "r²SCAN can give a metal moments that are too large, or that the real one lacks, and can choose the wrong order."], "caution": "The crystal's structure or ground state is in some doubt; see the notes after the results.", "values": {"filled_shells": {"Co 3d": {"electrons_per_atom": 7.6, "centre_eV": -3.16, "lower_mark_eV": -5.2, "upper_mark_eV": -1.1}, "Pd 4d": {"electrons_per_atom": 9.4, "centre_eV": -3.35, "lower_mark_eV": -5.3, "upper_mark_eV": -1.3}}, "states_at_the_fermi_level_per_eV_per_atom": 0.67, "mean_states_per_eV_per_atom_in_ranges_from_the_fermi_level": {"−1.5 to 0 eV": 0.89, "−0.3 to 0 eV": 0.7, "0 to 0.3 eV": 0.84, "0 to 1.5 eV": 1.07}, "shares_at_the_fermi_level_percent": {"Co 3d": 66, "Pd 4d": 18, "the rest": 16}, "states_at_the_fermi_level_per_eV_per_atom_of_its_element": {"Co 3d": 0.67, "Pd 4d": 0.36}}, "structure": {"cell": {"a": 2.926, "c": 8.814}, "sites": [["Co", "4e", 0, 0, 0.3153], ["Pd", "2a", 0, 0, 0]], "relaxed_in": "r²SCAN", "starting_structure": "a calculated one from the Alexandria database"}, "ground_state": {"method": "r²SCAN", "program": "our DFT code", "energy_above_hull_meV_per_atom": 54, "magnetic_order": "ferromagnetic"}, "notes_on_the_results": {"notes": ["Within 1.5 eV of the Fermi level the density of states, per eV and atom and averaged over about 0.1 eV, is highest (1.50) at +0.95 eV. It stays above half of that from +0.08 to +1.28 eV. Within 1.5 eV of the Fermi level it is lowest (0.42) at the upper end of that range.", "The remaining notes are on the crystal's structure and ground state.", "The crystal's relaxation moved far from the starting structure.", "The crystal's relaxation began in space group Immm with 3 atoms in the primitive cell, and ended within 0.03 Å of the higher symmetry of space group I4/mmm."]}, "run_times": {"this_property": ["Our DFT code, r²SCAN single point with density of states (3 atoms, 13×13×13 k-mesh, 24×24×24 k-mesh for the density of states, spin-polarised): 21 s on 16 vCPUs (AMD EPYC)."]}}